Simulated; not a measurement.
{"formula": "Mn3AlC", "space_group": "Pm-3m", "property": "optical response and colour of a metal", "method": {"name": "r²SCAN", "program": "dft", "known_error": "In our tests on 21 metals, its reflectance near 633 nm missed the measured one by 4 percentage points in the median, but by 19 to 28 in copper, TiN and AuAl₂, and in an earlier test by 38 in VN."}, "notes": ["The spectrum is that of independent particles, without local fields or spin–orbit coupling. The free electrons' damping isn't calculated, but taken as 0.1 eV. The transitions between bands are smeared by 0.1 eV, and their lifetimes, which would smooth peaks and dips, are left out.", "A reflectance is a flat surface's at normal incidence, and the colour is that of its mirror reflection in daylight. They and ε are means over polarisations. The film is free-standing and has that mean ε, and the sunlight is AM1.5G. The sphere is far smaller than the wavelength, and a value for a range is a mean over photon energy.", "These are the figures of the magnetic order that is given, and can change much with that order. The plasma energy and colour can be far off if the moments are false. Its magnetic order, with its orbitals, has less symmetry than the structure, and so adds to any difference between polarisations. Domains, or warmth, would average that part out.", "The lowest plasmon is taken as the first energy at which ε₁ rises through zero with an ε₂ under 2, or under 5 if that zero is sharp. The strongest peak of energy loss can lie far higher. Over 8 eV ε₁ often grazes zero, so the plasmon can be many eV wide, and another zero could have counted. Its energy hasn't been tested against measurement.", "The remaining notes are on the crystal's structure and ground state.", "A non-collinear magnetic order, of which none was calculated, may be lower.", "r²SCAN can give a metal moments that are too large, or that the real one lacks, and can choose the wrong order."], "caution": "The crystal's structure or ground state is in some doubt; see the notes after the results.", "structure": {"cell": {"a": 3.957}, "sites": [["Mn", "3c", 0, 0.5, 0.5], ["Al", "1a", 0, 0, 0], ["C", "1b", 0.5, 0.5, 0.5]], "relaxed_in": "r²SCAN", "starting_structure": "a calculated one from the Materials Project"}, "values": {"unscreened_plasma_energy_of_free_electrons_eV": 2.28, "polarisation_of_plasmon_and_onset": "in the direction in which the crystal conducts best", "lowest_plasmon_eV": 16.17, "interband_onset_eV": null, "reflectance_percent": {"450 nm": 45, "550 nm": 49, "633 nm": 51, "650 nm": 52}, "permittivity_at_633_nm": {"ε1": 1.2, "ε2": 19}, "interband_ε2": {"0.5 eV": 36, "0.75 eV": 35, "1 eV": 30, "1.25 eV": 21, "1.5 eV": 23, "2 eV": 17, "3 eV": 13, "5 eV": 9.3}, "colour_CIELAB": {"L*": 75, "a*": 1, "b*": 4, "C*": 4}, "sunlight_absorbed_by_an_opaque_piece_percent": 49, "daylight_through_a_10_nm_film_percent": 28, "width_of_hyperbolic_range_eV": null, "absorption_of_a_small_sphere_in_water_um2_per_um3": {"400 to 700 nm": 15, "700 to 1350 nm": 5.0}, "mean_interband_ε2_from_800_to_2500_nm": 28}, "ground_state": {"method": "r²SCAN", "program": "dft", "energy_above_hull_meV_per_atom": 0, "magnetic_order": "antiferromagnetic"}, "notes_on_the_results": {"notes": ["The free electrons' plasma energy is 2.28 eV (2.6 along c, 2.1 along b and 2.1 along a). The plasmon is given for light polarised in the direction in which the crystal conducts best. That polarisation's ε₁ first rises through zero at 0.36 eV, but with an ε₂ of 42 that is too damped to count as a plasmon. The lowest zero that is sharp, or has little loss, is the plasmon at 16.17 eV.", "For light polarised in the direction in which the crystal conducts best, the ε₂ of the transitions between bands is already over 1 at 0.3 eV, the lowest energy that is looked at, so no onset is given. A clear window, in which it stays under 1 just above the plasmon, is looked for only where the plasmon lies under 5 eV.", "At 633 nm, by axis, ε is −4.3 + 22i along c, 3.9 + 17i along b and 3.9 + 17i along a. Depending on the polarisation, the reflectance runs from 47 to 59%, a contrast of 12 points.", "The absorption of a small sphere of it in water has no strong, clear peak between 0.5 and 5 eV, but rises to 51 μm² per μm³ by 5 eV. The sphere's plasmon needs ε₁ near −3.5 and a small ε₂.", "From 1.80 eV to 2.38 eV, ε₁ is negative for one polarisation and positive for another, and that is the widest of several such stretches. But to count as hyperbolic it has to be larger in size than ε₂ in both, and no such range is 0.05 eV wide. Within that stretch it comes nearest at 2.24 eV, where ε is −3.5 + 15i along c and 5.0 + 17i along a.", "The order of its spins splits polarisations that the structure makes alike, so its contrast between polarisations and any hyperbolic range may owe something to that order, and aren't given as values.", "The remaining notes are on the crystal's structure and ground state.", "In its magnetic order, a distortion strains the crystal by up to 1.8% and shifts atoms by up to 0.03 Å, which is averaged out in the structure that is given."]}, "run_times": {"this_property": ["r²SCAN single point with independent-particle optics (10 atoms, 1,024 k-points, 70 empty bands, spin-polarised): 21 min on 16 vCPUs (AMD EPYC)."]}}